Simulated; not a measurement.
{"formula": "BaCu2Te2", "space_group": "I4/mmm", "property": "lattice thermal conductivity", "of": {"temperature_K": 300}, "method": {"name": "harmonic phonons by finite displacements in r²SCAN+rVV10", "program": "Our DFT code for the forces and phonopy 4.13 for the interpolation, with our own scripts for the force constants and sums", "known_error": "In our tests of r²SCAN, 11 of 136 crystals with a measured structure had an imaginary mode, and in 7 crystals whose lowest mode was at 20i to 73i cm⁻¹, VASP's lay within 9 cm⁻¹ of it."}, "notes": ["Wavevectors q are in the reciprocal axes of the conventional cell.", "The values leave out spin–orbit coupling.", "The remaining notes are on the crystal's structure and ground state.", "The ground state's two gaps alone don't show whether spin–orbit coupling has inverted the bands.", "r²SCAN+rVV10 puts Cu's and Ag's filled d levels too high, so such a compound's gap is typically 0.6 to 1.1 eV too narrow, and can close.", "With spin–orbit coupling a gap in r²SCAN+rVV10 is usually too narrow, unless the bands are inverted, so it needn't be nearer the real one than the gap without."], "caution": "The crystal's structure or ground state is in some doubt; see the notes after the results.", "values": {"conductivity_W_per_m_K": null}, "structure": {"cell": {"a": 4.248, "c": 14.054}, "sites": [["Ba", "2a", 0, 0, 0], ["Cu", "4d", 0, 0.5, 0.25], ["Te", "4e", 0, 0, 0.3623]], "relaxed_in": "r²SCAN+rVV10", "starting_structure": "a calculated one from the Open Quantum Materials Database"}, "ground_state": {"method": "r²SCAN+rVV10", "program": "our DFT code", "energy_above_hull_meV_per_atom": 66, "magnetic_order": "none"}, "notes_on_the_results": {"notes": ["No conductivity was calculated, since the Boltzmann equation needs every phonon to be real.", "There are imaginary modes at 2 of the 4 wavevectors that were calculated. The lowest calculated mode is 30i cm⁻¹ at the zone-boundary point q = (0, 0, 1). It has 45% of its kinetic energy on Cu, 39% on Te and 15% on Ba, and moves the atoms mostly perpendicular to c. Cu moves furthest. So the crystal would distort at 0 K, unless zero-point motion prevents it. Heat can make such a structure stable, which harmonic phonons can't show.", "The remaining notes are on the crystal's structure and ground state.", "Another structure of this formula, one from the Materials Project in space group Pnma, lies 49 meV per atom below the crystal."]}, "run_times": {"this_property": ["Our DFT code, r²SCAN+rVV10 single point (5 atoms, 512 k-points): 22 s on 4 vCPUs (Intel Xeon).", "Our DFT code, r²SCAN+rVV10 single point, 17 runs: from 16 s to 37 s (both of those: 10 atoms, 256 k-points) on 16 vCPUs, summing to 7.5 min.", "Our DFT code, r²SCAN DFPT permittivity and Born charges with their ground state (5 atoms, 288 k-points, further k-points of its own for the field's response): 71 s on 16 vCPUs (Intel Xeon).", "phonopy, phonon spectrum and thermal properties from given force constants (5 atoms): 2 s on 4 vCPUs (AMD EPYC).", "phonopy, phonon density of states from given force constants (5 atoms): 2 s on 4 vCPUs (AMD EPYC).", "Together these used 2.4 vCPU-hours."]}}